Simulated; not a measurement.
{"formula": "Nd10OSe14", "space_group": "I4_1/acd", "property": "a calculation that gave no result", "of": "the gap and the moments in a hybrid functional", "method": {"name": "a hybrid functional, starting from the crystal as relaxed in r²SCAN+rVV10", "program": "The DFT code for the ground state", "settings": {"hybrid": "HSE06"}, "in_general": "Bands and any moments are made self-consistent in the hybrid from the ground state's magnetic order, with atoms held and without spin–orbit coupling. The less a crystal screens, the more exact exchange it needs. In our tests against 125 nonmagnetic solids' measured gaps, HSE06 was mostly nearer where PBE0 gave under 5 eV, which averaged 0.5 too wide. PBE0 was nearer above. Beyond 6.5 eV both fell short. The DFT code gives the levels and the moments, and our own scripts find the band edges among them.", "caveats": ["Our PAW files hold the 4f electrons of Nd in the core, as those of a trivalent ion, so its 4f moments and levels are left out unless a method treats that shell by name."]}, "notes": ["Its times may leave out other runs that it had begun."], "structure": {"origin_choice": 2, "cell": {"a": 15.652, "c": 20.69}, "sites": [["Nd", "16f", 0.1336, 0.3836, 0.125], ["Nd", "32g", 0.0048, 0.1209, 0.8097], ["Nd", "32g", 0.1298, 0.0271, 0.0474], ["O", "8a", 0, 0.25, 0.375], ["Se", "16e", 0.3541, 0, 0.25], ["Se", "32g", 0.0225, 0.1185, 0.5024], ["Se", "32g", 0.0386, 0.0705, 0.1717], ["Se", "32g", 0.1566, 0.0713, 0.9071]], "relaxed_in": "r²SCAN+rVV10", "starting_structure": "a measured one from the Crystallography Open Database"}, "notes_on_the_results": {"notes": ["For this cell, the quick way to the hybrid's levels needs more memory than its run had here, and the other way might outlast the hours that it's given."]}, "run_times": {"this_calculation": ["The DFT code, check of an input that wasn't run, unfinished, 2 runs: 13 s each on 32 vCPUs (AMD EPYC)."]}}